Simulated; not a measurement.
{"formula": "NbV4Mn5", "space_group": "P4/mmm", "property": "magnetic moments under pressure", "method": {"name": "r²SCAN, from cells of slightly less and more volume with the shape and atoms relaxed, at 0 K", "program": "dft", "known_error": "In our tests of r²SCAN on three strongly magnetic metals, the net moment's fall with pressure was within 12% of the measured one in two of them, but three times too small in YFe₂, and in 29 crystals whose d ln m/d ln V was 1 or more, another meta-GGA found no magnetic order in half, and typically differed by a factor of two in the rest."}, "notes": ["r²SCAN can give V, Cr or Mn moments that are too large, or that the real metal lacks, and may then make it far too soft. In one test, on ten metals in which a third or more of the atoms were of those elements and had at least 1 μB, three bulk moduli were 24 to 43% below the measured ones, and the rest within 18%.", "The remaining notes are on the crystal's structure and ground state.", "r²SCAN can give a metal moments that are too large, or that the real one lacks, and can choose the wrong order.", "r²SCAN's large moments on V made several metals' volumes over 5% too large in our tests."], "values": {"log_moment_slope_with_log_volume": 1.71, "hydrostatic_bulk_modulus_GPa": 103}, "structure": {"cell": {"a": 2.957, "c": 15.725}, "sites": [["Nb", "1a", 0, 0, 0], ["V", "2g", 0, 0, 0.213], ["V", "2g", 0, 0, 0.4046], ["Mn", "1d", 0.5, 0.5, 0.5], ["Mn", "2h", 0.5, 0.5, 0.1213], ["Mn", "2h", 0.5, 0.5, 0.3099]], "relaxed_in": "r²SCAN", "starting_structure": "a calculated one from the Alexandria database"}, "ground_state": {"method": "r²SCAN", "program": "dft", "energy_above_hull_meV_per_atom": 8, "magnetic_order": "antiferromagnetic"}, "notes_on_the_results": {"notes": ["With 2% less and more volume (steps of 0.02 in ln V), and the shape and atoms relaxed, in the same magnetic order, the pressure changes by +2.14 and −1.99 GPa, which is a bulk modulus of 103 GPa. Each 1% of volume changes a by 0.33% and c by 0.35%.", "The integral of the spin density's size, which is 2.44 μB per atom, changes by −3.53% when squeezed and by +3.30% when stretched, so d ln m/d ln V is 1.71."]}, "run_times": {"this_property": ["r²SCAN relaxation in a fixed cell, 7 runs (20 atoms, 324 k-points, spin-polarised): from 74 s (4 steps) to 3.9 min (3 steps) on 16 vCPUs, summing to 15 min."]}}